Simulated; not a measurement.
{"formula": "Ag2InAlO4", "space_group": "P-3m1", "property": "self-trapping of a carrier as a small polaron", "of": {"carrier": "electron"}, "method": {"name": "r²SCAN supercell at one k-point, searched from several distortions in PBEsol, with the carrier's self-interaction avoided by taking its energy from an orbital of the distorted, neutral cell and its forces from a run with a twentieth of it", "program": "VASP 6.6.1, with our DFT code for the permittivities", "known_error": "In 34 cases in oxides and halides, of which only three were free holes, it agreed with measurement on whether a carrier traps itself."}, "notes": ["A starting distortion around a single atom was calculated for Ag and In, and for no other element.", "Only a few of the crystal's bonds and sites were distorted, so a trap elsewhere isn't ruled out.", "The remaining notes are on the crystal's structure and ground state.", "r²SCAN puts Cu's and Ag's filled d levels too high, so such a compound's gap is typically 0.8 to 1.5 eV too narrow, and can close."], "values": {"trapping_energy_eV": 0.0}, "structure": {"cell": {"a": 3.071, "c": 12.557}, "sites": [["Ag", "2d", "1/3", "2/3", 0.2604], ["In", "1a", 0, 0, 0], ["Al", "1b", 0, 0, 0.5], ["O", "2d", "1/3", "2/3", 0.094], ["O", "2d", "1/3", "2/3", 0.4279]], "relaxed_in": "r²SCAN", "starting_structure": "a calculated one from the Open Quantum Materials Database"}, "ground_state": {"method": "r²SCAN", "program": "our DFT code", "energy_above_hull_meV_per_atom": 96, "magnetic_order": "none"}, "notes_on_the_results": {"notes": ["The supercell has 96 atoms, and its images lie 10.6 Å apart. In that cell, at one mean-value k-point, away from Γ, VASP relaxed three starting distortions with PBEsol, in which none bound the electron, and then the likeliest of them with r²SCAN. In r²SCAN, at that k-point, the undistorted cell's lowest empty orbital is 43% on Ag, 36% on O and 19% on In, counting only what lies within spheres about the atoms, which would miss much of it if it is s-like.", "No self-trapped electron was found. From the likeliest starting structure it spread too far to count as localised in both functionals, even when the forces that it exerts on the atoms were artificially increased. So the trapping energy is given as 0. A large polaron, wider than the cell, isn't ruled out."]}, "run_times": {"this_property": ["Our DFT code, r²SCAN single point (8 atoms, 144 k-points): 8 s on 4 vCPUs (Intel Xeon).", "Our DFT code, r²SCAN DFPT Γ-point phonons, permittivity and Born charges with their ground state (8 atoms, 225 k-points, further k-points of its own for the field's response): 31 s on 16 vCPUs (AMD EPYC)."]}}